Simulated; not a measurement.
{"formula": "CuTeF6", "space_group": "P-1", "property": "refractive index and optical absorption", "method": {"name": "r²SCAN by independent particles, moved to HSE06's gap, without excitons, local fields, phonons or spin–orbit coupling", "program": "dft", "known_error": "We have no test on magnets, and in our tests on 54 other crystals with direct gaps over 1.2 eV, it missed the refractive index measured below the gap by 3% on average."}, "notes": ["Spin–orbit coupling, which is left out, may change the gap and this spectrum.", "The onsets share the error of HSE06's gap. In our tests on 44 magnetic insulators of 3d metals, HSE06 missed the measured gap, mostly an edge of absorption, by 0.7 eV on average, and was usually too wide.", "The remaining notes are on the crystal's structure and ground state.", "r²SCAN can choose the wrong magnetic order, or give one to a crystal that really has none."], "caution": "Some of these results are doubtful; see the notes after them.", "structure": {"cell": {"a": 5.202, "b": 5.234, "c": 5.588, "alpha": 62.85, "beta": 89.7, "gamma": 62.15}, "sites": [["Cu", "1a", 0, 0, 0], ["Te", "1f", 0.5, 0, 0.5], ["F", "2i", 0.1235, 0.1198, 0.2403], ["F", "2i", 0.2348, 0.1316, 0.7548], ["F", "2i", 0.3947, 0.4843, 0.2587]], "relaxed_in": "r²SCAN", "starting_structure": "a calculated one from the Alexandria database"}, "values": {"refractive_index_at_long_wavelengths": 1.79, "electronic_permittivity": 3.19, "refractive_index_at_589_nm": 1.89, "refractive_index_at_589_nm_by_polarisation": {"perpendicular to the ac plane": 1.69, "at 33° from a": 1.94, "at 33° from c": 2.02}, "birefringence_at_long_wavelengths": 0.213, "birefringence_at_589_nm": 0.326, "abbe_number": 7.1, "onset_of_direct_absorption_at_1_per_μm_eV": 2.99, "onset_above_band_gap_eV": 0.33, "onset_of_direct_absorption_at_10_per_μm_eV": 3.03, "direct_absorption_at_589_nm_per_μm": 0, "efficiency_of_an_ideal_solar_cell_0.5_μm_thick_by_direct_absorption_percent": 4.1}, "ground_state": {"method": "r²SCAN", "program": "dft", "energy_above_hull_meV_per_atom": 119, "magnetic_order": "antiferromagnetic"}, "notes_on_the_results": {"notes": ["Every transition is moved up by 2.40 eV, which makes the least direct gap 2.99 eV, as in HSE06. The band gap in HSE06 is 2.66 eV, and without phonons nothing is absorbed between the two.", "The transition across r²SCAN's least direct gap is weak: its Kane energy 2|p|²/m is 0.14 eV, as a mean over polarisations. No transition at that point up to 3.0 eV higher has a mean Kane energy of 1 eV. But absorption is strong just above that gap, so the transition across the least direct gap doesn't describe the edge.", "Some polarisation reaches 1 per μm at 2.99 eV, and at 3.13 eV all of them do, a spread of 0.13 eV. The first polarisation lies at 28° from a and the last nearly perpendicular to the ac plane, 90° apart.", "Up to 10 eV, the mean ε₂, smoothed, has peaks of 2.7 at 3.2 eV, 2.7 at 4.0 eV and 3.8 at 7.7 eV.", "Sunlight (AM1.5G) offers 4.4 mA/cm² above the band gap of 2.66 eV, of which a film 500 nm thick on a mirror, with no reflection at its front, absorbs 1.9 by direct transitions. With only the radiative loss of a perfect absorber with that gap, a film's efficiency would be 4.1%. With so indirect a gap a real film also absorbs with a phonon's help, as silicon does, and could be far more efficient. That is as uncertain as the absorption near the edge.", "The shift exceeds the gap that it corrects, so the strength of the absorption near the edge is uncertain. Where that absorption is strong, the index is uncertain too, even at long wavelengths. In a magnet one shift for all transitions is crude, and those within an ion's own shell, which colour many such crystals, are missing. If p, d or f levels of Te form a band edge, spin–orbit coupling mixes them, which can brighten a weak or forbidden transition, though not one that parity forbids, and can shrink the spread between polarisations.", "The remaining notes are on the crystal's structure and ground state.", "The crystal's relaxation began in space group R-3 with 8 atoms in the primitive cell, and didn't keep that symmetry.", "Without a U, the gap in r²SCAN of a compound with moments on an open d shell can be several times too narrow."]}, "run_times": {"this_property": ["HSE06 single point with band energies (16 atoms, 32 k-points, bands at 1 k-point, spin-polarised): 42 s on 16 vCPUs (AMD EPYC).", "r²SCAN single point with independent-particle optics, 2 runs (16 atoms, 168 k-points, spin-polarised): 44 s (1 k-point for the optics, 22 empty bands) and 19 min (50 empty bands) on 16 vCPUs (AMD EPYC).", "Together these used 5.5 vCPU-hours."]}}